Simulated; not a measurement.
{"formula": "Ba3In2(PO4)4", "space_group": "P2_1/c", "property": "spin–orbit splittings at the band edges", "method": {"name": "r²SCAN with spin–orbit coupling", "program": "dft", "known_error": "In our tests on 11 semiconductors with no atom heavier than tellurium, r²SCAN's split-off energies were typically 5% under the measured ones (in Carrier and Wei, arXiv:cond-mat/0403409), while its gaps are usually too narrow, and its spin splittings have had only one test against measurement (Sakano et al., arXiv:1205.3005)."}, "notes": ["The bands, and so the gap, were made self-consistent with spin–orbit coupling, with no atom moved.", "The crystal has an inversion, which with time reversal keeps every level twofold, so no band's spins are split.", "The remaining notes are on the crystal's structure and ground state.", "The gap in r²SCAN is typically 20 to 30% too narrow, by our tests."], "structure": {"cell": {"a": 8.781, "b": 9.673, "c": 9.177, "beta": 114.71}, "sites": [["Ba", "2a", 0, 0, 0], ["Ba", "4e", 0.2705, 0.1823, 0.4373], ["In", "4e", 0.2593, 0.6292, 0.2601], ["P", "4e", 0.0432, 0.6308, 0.8623], ["P", "4e", 0.4157, 0.5855, 0.679], ["O", "4e", 0.0356, -0.0085, 0.7193], ["O", "4e", 0.0849, 0.7039, 0.733], ["O", "4e", 0.081, 0.221, 0.6046], ["O", "4e", 0.2019, 0.5918, 0.0118], ["O", "4e", 0.2942, 0.623, 0.5063], ["O", "4e", 0.341, 0.0366, 0.232], ["O", "4e", 0.4068, 0.0554, 0.8098], ["O", "4e", 0.4396, 0.7131, 0.7908]], "relaxed_in": "r²SCAN", "starting_structure": "a calculated one from the Materials Project"}, "values": {"r²SCAN_gap_without_the_coupling_eV": 4.76, "r²SCAN_gap_with_the_coupling_eV": 4.76, "valence_top_at": "Γ", "conduction_bottom_at": "Γ", "valence_spin_splitting_meV": 0, "valence_spin_splitting_coefficient_α_eV_Å": 0, "conduction_spin_splitting_meV": 0, "conduction_spin_splitting_coefficient_α_eV_Å": 0}, "ground_state": {"method": "r²SCAN", "program": "dft", "energy_above_hull_meV_per_atom": 0, "magnetic_order": "none"}, "notes_on_the_results": {"notes": ["Without the coupling, neither edge is a threefold level that lies clear of the other bands, so no split-off energy is given."]}, "run_times": {"this_property": ["r²SCAN+SOC single point with band energies (50 atoms, 16 k-points, with a search for the band edges over many further k-points): 65 s on 16 vCPUs (AMD EPYC)."]}}